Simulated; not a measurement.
{"material": "amorphous Sb₃₆As₁₄Se₅₀", "nominal_atomic_percent": {"As": 14.0, "Sb": 36.0, "Se": 50.0}, "how_its_cells_were_made": "A learned potential (a NEP) cooled 6 melts of about 100 atoms (starting temperature 1200 K) at 0.7 K/ps, under 0.3 GPa, and another, PET-MAD, annealed them. VASP, in r²SCAN+rVV10 without spin, then relaxed each glass's atoms and volume at 0 K. The melts were cooled under a load, which was chosen to bring six trial glasses near their measured densities. So fast a quench leaves more disorder than a real glass has, and the composition may really crystallise or unmix.", "cell": "Number 4 of 6. One cell's values scatter about the glass's.", "atoms_in_the_cell": {"As": 14, "Sb": 36, "Se": 50}, "structure": {"method": "A learned potential's quench, last relaxed in r²SCAN+rVV10 by our DFT code.", "cubic_cell_side_angstrom": 14.469, "positions_angstrom": {"As": [[11.91, 9.69, 11.1], [7.11, 3.86, 5.67], [1.55, 5.18, 0.28], [5.72, 5.96, 5.76], [9.74, 0.7, 8.68], [6.06, 1.05, 1.03], [7.87, 13.67, 9.26], [3.66, 3.95, 0.93], [6.8, 0.32, 11.15], [6.51, 7.3, 3.77], [11.67, 11.7, 12.54], [6.7, 2.13, 3.23], [11.97, 8.01, 12.83], [6.39, 2.84, 7.87]], "Sb": [[1.1, 6.33, 3.93], [7.82, 4.18, 1.78], [12.42, 3.43, 8.42], [0.01, 8.0, 14.09], [4.46, 9.1, 3.92], [5.11, 6.31, 1.02], [0.11, 9.71, 10.67], [9.43, 4.7, 6.54], [13.55, 1.73, 0.9], [12.14, 8.1, 3.68], [8.76, 11.29, 10.2], [5.92, 0.63, 6.32], [0.76, 3.03, 7.64], [7.0, 12.0, 3.14], [9.12, 0.9, 3.2], [8.11, 8.82, 5.29], [3.76, 5.48, 8.39], [11.08, 13.01, 1.84], [11.44, 4.2, 3.45], [10.82, 0.82, 11.17], [9.9, 8.32, 0.09], [11.09, 5.77, 11.38], [2.57, 1.81, 4.09], [0.13, 12.18, 0.85], [6.64, 7.2, 11.68], [5.79, 12.66, 12.5], [11.68, 7.52, 7.88], [14.38, 13.73, 5.53], [1.36, 1.28, 12.78], [3.81, 12.55, 1.43], [4.07, 4.35, 12.24], [10.64, 11.94, 4.52], [4.27, 0.57, 10.16], [2.79, 12.42, 6.83], [4.71, 9.23, 7.97], [12.98, 11.28, 7.7]], "Se": [[5.49, 10.55, 1.36], [3.37, 13.03, 11.57], [11.57, 6.73, 1.43], [6.29, 10.73, 10.81], [13.08, 0.22, 13.4], [7.02, 7.08, 7.43], [0.25, 2.68, 5.09], [1.81, 11.52, 2.73], [2.48, 4.16, 10.22], [4.61, 7.57, 13.26], [3.8, 7.65, 9.84], [6.34, 10.75, 5.55], [10.17, 3.1, 1.35], [8.56, 2.8, 8.99], [1.64, 1.0, 0.88], [0.11, 8.56, 2.93], [13.02, 2.02, 10.49], [0.8, 7.43, 11.68], [10.77, 9.97, 7.16], [13.14, 5.63, 9.68], [12.92, 0.05, 2.86], [14.31, 11.08, 5.5], [9.75, 7.27, 9.83], [11.79, 12.95, 10.47], [8.5, 6.35, 13.51], [7.99, 14.05, 1.03], [0.5, 3.8, 13.05], [12.5, 10.79, 1.56], [3.62, 4.11, 3.33], [13.12, 6.19, 5.21], [10.57, 2.59, 5.4], [14.06, 8.67, 8.23], [9.16, 10.12, 3.02], [5.02, 13.25, 7.98], [9.56, 5.89, 4.14], [0.99, 10.38, 13.58], [6.93, 2.9, 14.17], [12.02, 13.79, 6.54], [0.09, 4.71, 2.1], [0.99, 13.9, 7.96], [9.25, 11.51, 12.76], [4.12, 1.77, 12.65], [8.59, 13.51, 5.13], [3.7, 2.01, 6.4], [6.32, 4.68, 11.0], [1.39, 5.54, 7.27], [3.29, 8.08, 6.12], [4.78, 13.65, 3.56], [2.63, 10.71, 8.7], [3.08, 7.6, 2.0]]}}, "density": {"method": "The volume that VASP's r²SCAN+rVV10 gave after the learned potential's quench.", "known_error": "It was about 4% under the measured density in 32 chalcogenide glasses and films.", "g_per_cm3": 5.14}, "thermal_conductivity": {"method": "Calculated by the harmonic theory of Allen and Feldman, in r²SCAN+rVV10 without spin, by our plane-wave PAW DFT code. That relaxed the cell's atoms again at its volume, to 0.003 eV/Å, and found its force constants by perturbation theory, at 300 eV and Γ. They were interpolated to 4×4×4 wavevectors, with the long-ranged forces of the Born charges. A mode's diffusivity sums its couplings to the others by the heat flux, and we gave that sum's delta function a Gaussian's standard deviation of 0.35 meV, which is four spacings of the lower half of the modes. The modes have Bose–Einstein statistics, and the structure is frozen at every temperature. Anharmonicity, the long free paths of sound waves, any electrons' heat and a film's interfaces are left out.", "known_error": "It usually reads low, and it failed its check on changes. For about 35 chalcogenide glasses and films at room temperature, it gave a median of about 0.75 of the measured value, and 0.6 to 1.15 for eight in ten. Most bulk selenides read about 0.7, as did Ge₂Sb₂Te₅, the best-measured film, while one laboratory's films and two Te-rich glasses mostly read high. It followed the changes among bulk Ge–Ga–Se glasses, but among like tellurides it did worse than assuming none. Other temperatures are unchecked, and many such glasses soften or crystallise below 600 K.", "cautions": ["Some of these results are doubtful; see the notes after them."], "at_300_k_w_per_m_k": 0.163, "along_x_y_and_z_at_300_k_w_per_m_k": [0.171, 0.166, 0.153], "by_temperature_w_per_m_k": {"100 K": 0.148, "150 K": 0.157, "200 K": 0.161, "250 K": 0.162, "300 K": 0.163, "400 K": 0.165, "500 K": 0.165, "600 K": 0.165}, "notes_on_the_results": {"cautions": ["In this cell, some interpolated modes away from Γ are imaginary, and are left out."]}}, "dielectric_response": {"method": "Perturbation theory in r²SCAN+rVV10 by our DFT code, on one shifted k-point, with the ions' part from the harmonic modes at Γ. One soft mode can dominate that part in a cell.", "known_error": "These weren't checked against measurements, and defect levels in a quenched cell's gap can inflate them. In 99 chalcogenide cells the electronic constant was a median 6% above that of a method in VASP, and the static one 9%.", "electronic_dielectric_constant": 11.1, "static_dielectric_constant": 30.7, "mean_born_charges_e": {"As": 0.15, "Sb": 2.83, "Se": -2.08}}, "run_times": ["r²SCAN+rVV10 relaxation, perturbation theory with a field and Allen–Feldman sums in our DFT code (100 atoms): 1,298 s on 16 vCPUs (AMD EPYC)."]}